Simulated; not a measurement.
{"formula": "Sr2La3CuFe4O15", "space_group": "R-3m", "property": "magnetic ground state among collinear orders", "method": {"name": "r²SCAN+U (U = 2.5 eV on Fe)", "program": "dft", "known_error": "On oxides and halides with a U in our tests, it told rightly whether a magnet has a net moment or is an antiferromagnet in 158 of 184, missed measured ordered moments by 0.3 μB on average, and gave an order to 10 of 11 that really have none. Its competing phases and elements may have used one too. Put on one zero, their energies agreed within 0.13 meV per atom in nine of ten, but about one magnetic run in fifty ended in another state."}, "notes": ["The moments are spins alone, and a site's is that within a sphere whose radius is about 0.4 of its atom's shortest bond.", "A label such as Fe1 counts that element's sites, in the structure's order.", "The polarisation is averaged over about 0.1 eV.", "r²SCAN binds monovalent Cu in oxides too weakly against divalent Cu and the metal, by about 0.1 eV for each Cu atom in our test against measurement. So it makes Cu₂O unstable against CuO and Cu, though the real one is stable."], "caution": "Some of these results are doubtful; see the notes after them.", "values": {"magnetic_order": "ferrimagnetic", "kind_of_order_is_decided_in_this_method": true, "net_moment_μB_per_formula_unit": 16.0, "magnetisation_T": 0.64, "site_moments_μB": {"Cu": -0.84, "Fe1": 3.65, "Fe2": 3.63, "O1": 0.09, "O3": 0.1}, "spin_polarisation_at_fermi_level_percent": 100, "whole_band_gap_of_the_insulating_spin_eV": 1.86, "list_of_orders": [{"order": "parallel spins on Fe1 and Fe2 with Cu opposed", "energy_meV_per_magnetic_atom": 0}, {"order": "spins opposed in 1/6 of the Fe1–Fe2 pairs at 3.88 Å, 1/6 of the Fe2–Fe2 pairs at 3.88 Å and 1/3 of the Fe1–Fe1 pairs at 5.46 Å", "energy_meV_per_magnetic_atom": 27}, {"order": "spins opposed in none of the Fe1–Fe2 pairs at 3.88 Å, all of the Fe2–Fe2 pairs at 3.88 Å and none of the Fe1–Fe1 pairs at 5.46 Å", "energy_meV_per_magnetic_atom": 30}, {"order": "spins opposed in all of the Fe1–Fe2 pairs at 3.88 Å, all of the Fe2–Fe2 pairs at 3.88 Å and none of the Fe1–Fe1 pairs at 5.46 Å", "energy_meV_per_magnetic_atom": 144}]}, "structure": {"cell": {"a": 5.485, "c": 33.543}, "sites": [["Sr", "6c", 0, 0, 0.401], ["La", "3a", 0, 0, 0], ["La", "6c", 0, 0, 0.1987], ["Cu", "3b", 0, 0, 0.5], ["Fe", "6c", 0, 0, 0.1003], ["Fe", "6c", 0, 0, 0.2999], ["O", "9e", 0.5, 0, 0], ["O", "18h", 0.1624, 0.8376, 0.1342], ["O", "18h", 0.1669, 0.8331, 0.934]], "relaxed_in": "r²SCAN+U (U = 2.5 eV on Fe)", "starting_structure": "a calculated one from the Materials Project"}, "ground_state": {"method": "r²SCAN+U", "program": "dft", "energy_above_hull_meV_per_atom": 17}, "notes_on_the_results": {"notes": ["By their coarse meshes of k-points, the list's energies can be several meV off.", "Spins are opposed in all of the Cu–Fe1 pairs at 3.87 Å and in none of the Fe1–Fe2 pairs at 3.88 Å. The pairs that O bridges at over 140° are Cu–O–Fe at 3.87 Å (177°), all opposed; and Fe–O–Fe at 3.88 Å (179 to 180°), all parallel.", "This is the lowest state found from 20 collinear starts. The list's distances and energies, per Cu or Fe atom, are from rougher runs with fewer k-points, on the structure relaxed from parallel spins. An order that turns over less often, as with two layers up and two down, lies closer to parallel spins, at +27 meV per Cu or Fe atom in the rougher runs, but isn't counted as the best other state. The list leaves out further states, from +43 up.", "The Fe ions lie on a symmetry axis and, by a rough count from the net moment, may have their d level partly filled, and no run started from a Jahn–Teller distortion that alternates from ion to ion. So r²SCAN+U could have missed a gap that needs such a distortion, or an order of the orbitals or charges.", "The electrons with a U may settle in several states, and this is the lowest that a search found in this cell.", "It is a half-metal, with its gap in the minority spin.", "The crystal comes out as a metal with its U, which suits insulators: a U favours moments, and an order of charges or orbitals that would open a gap can be missed."]}}